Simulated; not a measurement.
{"formula": "BaNi2F6", "space_group": "P-31m", "property": "lattice thermal conductivity", "of": {"temperature_K": 600}, "method": {"name": "the phonons' Boltzmann equation by relaxation times, with three-phonon and isotope scattering but none by spins, and wave-like tunnelling between branches, on forces from r²SCAN+U", "program": "The DFT code and phono3py 4.13, with our own scripts for the force constants", "known_error": "In our tests near 300 K, some in PBEsol, crystals that were too anharmonic for this method or had imaginary modes came out at 0.3 to 4 times the measured value."}, "notes": ["The crystal is taken as perfectly ordered, and any mixing of its elements on one kind of site, as in a solid solution, would usually lower the conductivity, and greatly if their masses differ widely.", "The forces are those of the ferromagnetic state that was calculated, at 0 K. Heat that the spins carry is left out, and so is their scattering of phonons. That scattering would lower the lattice's part, above all where the spins are disordered. In our test at 300 K, MnF₂, MnO and MnTe, and NiO and Fe₂O₃ with a U, came out at 0.7 to 1.4 times their measured conductivities, but Cr₂O₃ at 3.4 times.", "The remaining notes are on the crystal's structure and ground state.", "In our tests on five chlorides and bromides, the gap in r²SCAN with a U was up to 1.5 eV too narrow. We have tested no fluoride, whose gap may be several eV too narrow.", "r²SCAN+U can choose the wrong magnetic order, or give one to a crystal that really has none."], "caution": "Some of these results are doubtful; see the notes after them.", "structure": {"cell": {"a": 5.306, "c": 5.609}, "sites": [["Ba", "1a", 0, 0, 0], ["Ni", "2d", "1/3", "2/3", 0.5], ["F", "6k", 0.3744, 0, 0.2998]], "relaxed_in": "r²SCAN+U (U = 2.4 eV on Ni)", "starting_structure": "a calculated one from the Alexandria database"}, "values": {"conductivity_W_per_m_K": null}, "ground_state": {"method": "r²SCAN+U", "program": "dft", "energy_above_hull_meV_per_atom": 28, "magnetic_order": "ferromagnetic", "kind_of_order_is_decided_in_this_method": false}, "notes_on_the_results": {"notes": ["The conductivity isn't settled, since the fitted force constants give imaginary phonons, among them one of 12i cm⁻¹ at L (in the Brillouin zone of P-31m), moving the atoms mostly perpendicular to c, with 45% of its kinetic energy on F, 34% on Ba and 21% on Ni, so the crystal may be unstable at 0 K in this method, though the error from the fit or the k-points can be as large in a soft mode.", "With the imaginary modes simply left out, phono3py gives 1.1 W/(m K) at 600 K, as a mean over directions, with principal values from 0.79 to 1.2. That is by relaxation times and tunnelling, and without four-phonon scattering. It may be far off, and counts as no value. In our test in DFT, five real crystals with modes of up to 110i cm⁻¹ came out at 0.3 to 1.9 times their measured conductivities.", "Its harmonic spectrum, by frozen waves, leaves it unsettled whether any mode is imaginary. The lowest came out at 9i cm⁻¹ at L.", "The remaining notes are on the crystal's structure and ground state.", "The magnetic order is undecided, since the lowest states are too close to rank with confidence.", "The gap depends on the order: in r²SCAN+U and on the same k-points, another state, with opposed spins and no net moment, has a gap that is 0.09 eV wider."]}, "run_times": {"this_property": ["Drawing of randomly displaced supercells: 1 s on 4 vCPUs (AMD EPYC).", "r²SCAN+U single point, 80 runs (spin-polarised): from 7 s (36 atoms, 2×2×2 k-mesh) to 23 s (45 atoms, 9 k-points) on 16 vCPUs, summing to 19 min.", "r²SCAN+U single point, 24 runs (spin-polarised): from 13 s (27 atoms, 2×2×2 k-mesh) to 31 s (27 atoms, 12 k-points) on 4 vCPUs (AMD EPYC), summing to 9.8 min.", "PBEsol+U single point, 2 runs (9 atoms, spin-polarised): 7 s (81 k-points) and 12 s (7×7×7 k-mesh) on 4 vCPUs (AMD EPYC).", "PBEsol+U relaxation (9 atoms, 81 k-points, spin-polarised, 5 steps): 11 s on 4 vCPUs (AMD EPYC).", "PBEsol+U single point with band energies, 3 runs (9 atoms, 7×7×7 k-mesh, spin-polarised): from 17 s (bands at 31 k-points) to 20 s (bands at 42 k-points) on 4 vCPUs (AMD EPYC), summing to 57 s.", "PBEsol+U DFPT permittivity and Born charges with their ground state (9 atoms, 81 k-points, further k-points of its own for the field's response, spin-polarised): 14 s on 16 vCPUs (AMD EPYC).", "phono3py, harmonic phonons, after a fit of force constants to given forces (9 atoms, 1,089 q-points): 30 s on 16 vCPUs (AMD EPYC).", "phono3py, phonon Boltzmann transport by relaxation times with three-phonon scattering, after a fit of force constants to given forces (9 atoms, 1,089 q-points): 2.7 min on 16 vCPUs (AMD EPYC).", "Together these used 6.7 vCPU-hours."]}}